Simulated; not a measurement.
{"formula": "Hg2ZnS3", "space_group": "P3m1", "property": "lattice thermal conductivity", "of": {"temperature_K": 300}, "method": {"name": "the phonons' Boltzmann equation with three-phonon, four-phonon and isotope scattering, and wave-like tunnelling between branches, on forces from r²SCAN", "program": "The DFT code, phono3py 4.13 and FourPhonon 1.3, with our own scripts for the force constants", "known_error": "In our tests near 300 K, some in PBEsol, crystals that were too anharmonic for this method or had imaginary modes came out at 0.3 to 4 times the measured value."}, "notes": ["Hg and Zn are ordered here on sites with like surroundings, over which a real sample may mix them at random. The conductivity is the ordered model's. Scattering by disorder is left out, so the disordered alloy's may be several times lower, above all where it mixes unlike masses.", "An element's sites are numbered in the order in which the structure lists them.", "Wavevectors q are in the reciprocal axes of the conventional cell.", "The values leave out spin–orbit coupling."], "caution": "Some of these results are doubtful; see the notes after them.", "values": {"conductivity_W_per_m_K": null}, "structure": {"cell": {"a": 4.041, "c": 10.07}, "sites": [["Hg", "1a", 0, 0, 0], ["Hg", "1b", "1/3", "2/3", 0.3522], ["Zn", "1c", "2/3", "1/3", 0.67], ["S", "1a", 0, 0, 0.2503], ["S", "1b", "1/3", "2/3", 0.6041], ["S", "1c", "2/3", "1/3", 0.9]], "relaxed_in": "r²SCAN", "starting_structure": "a calculated one from the Alexandria database"}, "ground_state": {"method": "r²SCAN", "program": "dft", "energy_above_hull_meV_per_atom": 55, "magnetic_order": "none"}, "notes_on_the_results": {"notes": ["The conductivity isn't settled, since at 300 K the calculated widths of its phonons are on average 8.5% of their frequencies, and we trust this perturbation theory only up to 8%. Without four-phonon scattering, whose calculated rates are unsure once they are so high, the mean width would be 4.6%. The fitted force constants give no imaginary phonon.", "The solution itself came to 0.81 W/(m K), as a mean over directions. That and the figures below may be far off, and count as no values. In our tests, crystals that were too anharmonic mostly came out at 0.4 to 0.9 times their measured conductivities, but CuI at 4 times. The force constants were fitted to the forces in 186 randomly displaced supercells, with Born charges found by perturbation theory with r²SCAN.", "By direction, the solution came to 0.89 W/(m K) in the plane of a and b, and 0.67 along c.", "The heat capacity is 1.63 MJ/(m³ K). In displacements as large as classical thermal motion's, the cubic forces are 27% of the harmonic ones. The strongest bonds set that figure, which says little of a loosely held atom. Over all the modes, most of which carry little heat, the phonons' widths are on average 8.5% of their frequencies, and would be 4.6% without four-phonon scattering. Four-phonon collisions make 39% of the scattering of those that carry the heat.", "Half of the heat is carried by phonons below 55 cm⁻¹, and nine tenths below 139, in a spectrum that reaches 327 and whose widest gap runs from 160 to 183. Half is carried by free paths of over 5.4 nm, in modes that hold 1.6% of the heat capacity. Half is carried by phonons that are faster than 1.8 km/s, and half by those that live longer than 2.6 ps. These medians follow whichever modes still carry the heat, so more scattering can raise them.", "By frequency, in steps of 25 cm⁻¹ from zero, the shares of the heat are 31, 18, 13, 16, 10, 3, 1, 0, 2 and 3%, with 3% above 250. By branch, counted from the lowest at each wavevector, the first 6 carry 9, 16, 3, 4, 18 and 11%, and the other 12 together 40%.", "These are the 8 modes with the largest shares of the heat on this mesh of 2,023 wavevectors, each with its number of equivalent wavevectors, its frequency, speed and lifetime, and their joint share: branch 2 at q = (1/17, 0, 0), ×6, 9 cm⁻¹, 1.9 km/s, 74 ps, 6.9%; branch 5 at q = (0, 0, 1/7), ×2, 20 cm⁻¹, 4.2 km/s, 36 ps, 4.6%; branch 5 at q = (1/17, 0, 1/7), ×6, 25 cm⁻¹, 3.2 km/s, 20 ps, 4.3%; branch 5 at q = (0, 1/17, 1/7), ×6, 27 cm⁻¹, 3.2 km/s, 16 ps, 3.4%; branch 2 at q = (0, 1/17, 1/7), ×6, 14 cm⁻¹, 2.6 km/s, 23 ps, 3.1%; branch 4 at q = (1/17, 0, 0), ×6, 20 cm⁻¹, 3.4 km/s, 4.8 ps, 1.4%; branch 1 at q = (1/17, 0, 0), ×6, 8 cm⁻¹, 1.4 km/s, 26 ps, 1.2%; branch 1 at q = (0, 0, 1/7), ×2, 7 cm⁻¹, 1.4 km/s, 68 ps, 1.0%. The modes nearest Γ also stand for the longer waves that the mesh misses, so their shares, and those of the lowest frequencies, depend on the mesh. The four-phonon rates are sampled at random, so the lifetime and share of a mode that is scattered mostly that way can be far off.", "It would be 127% higher without four-phonon scattering, 1% higher with one isotope of each element, and 1% lower by relaxation times, which treat every collision as resisting the flow. The rise without four-phonon scattering is more than those collisions' share suggests, partly since it rests on modes with little other scattering, which are sampled coarsely. Tunnelling between modes gives 17% of it, or 0.14 W/(m K), which is left out of the shares of the heat above. Our own correction for the longest sound waves, which phono3py's mesh samples poorly, gives 9% of the conductivity. In grains of 100 nm, whose walls scatter every phonon, it is 0.69 W/(m K), or 85% as much. That includes 0.14 W/(m K) of tunnelling, which was calculated again with the walls' scattering added to the modes' widths. Of the heat in those grains, tunnelling aside, half is carried below 66 cm⁻¹ and nine tenths below 194, and the lowest three branches carry 22%. With tunnelling, the conductivity within such a grain is 0.80 W/(m K) along a, 0.80 along b and 0.48 along c. Tunnelling isn't calculated again for the mean values without four-phonon scattering and with one isotope of each element, but is held at 0.14 W/(m K).", "By the fitted force constants, the lowest optical mode at Γ is 20 cm⁻¹, moving the atoms mostly perpendicular to c, with 91% of its kinetic energy on Hg (50% on Hg2 and 41% on Hg1); and the lowest mode of the waves that double the cell, at M, is 15 cm⁻¹, moving the atoms mostly perpendicular to c, with 94% of its kinetic energy on Hg (52% on Hg2 and 42% on Hg1). Under 40 cm⁻¹ the fit can be off by tens of cm⁻¹, and can hide a weak instability. A mode can be low because its atoms are heavy, so these shares needn't show which atom is held most loosely.", "At 300 K its phonons are strongly damped. Heat then also shifts their frequencies, which is left out, and can change the value by a third or more.", "Its harmonic spectrum, by frozen waves, leaves it unsettled whether any mode is imaginary.", "The remaining notes are on the crystal's structure and ground state.", "In r²SCAN, a gap as narrow as this crystal's is often half the real one, or less."]}, "run_times": {"this_property": ["Drawing of randomly displaced supercells: 1 s on 4 vCPUs (Intel Xeon).", "r²SCAN single point, 190 runs: from 6 s (18 atoms, 48 k-points) to 40 s (30 atoms, 72 k-points) on 16 vCPUs (AMD EPYC), summing to 47 min.", "r²SCAN DFPT permittivity and Born charges with their ground state (6 atoms, 243 k-points, further k-points of its own for the field's response): 25 s on 16 vCPUs (AMD EPYC).", "phono3py and FourPhonon, phonon Boltzmann transport with three-phonon scattering and randomly sampled four-phonon processes, after a fit of force constants to given forces (6 atoms, 2,023 three-phonon q-points): 2.7 min on 16 vCPUs (Intel Xeon).", "Together these used 13 vCPU-hours."]}}